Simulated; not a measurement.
{"formula": "RbBO2", "space_group": "R-3c", "property": "dielectric response", "method": {"name": "r²SCAN perturbation theory, at 0 K", "program": "dft", "known_error": "In our tests against measurements, in r²SCAN, electronic permittivities of main-group and closed-shell compounds were typically 4% too high (65 crystals), and static ones under 20 were 4% off (85, mostly measured at room temperature)."}, "notes": ["The indices and the reflectance, at normal incidence, hold well below the gap and above the vibrations, and the polarisability is by Clausius and Mossotti's relation. A single permittivity is a mean over directions, and the single index and the reflectance follow from the mean electronic permittivity. The principal indices are listed lowest first, and the birefringence is their spread.", "Tensors have x along a and y in the plane of a and b, and a Born tensor is that of the atom at its site's listed position, with a row for each direction of the field. An element's sites are numbered in the structure's order.", "The listed frequencies are harmonic, at Γ and transverse, with each degenerate set given once. Stability away from Γ wasn't calculated.", "The remaining notes are on the crystal's structure and ground state.", "The gap in r²SCAN is typically 20 to 30% too narrow, by our tests."], "structure": {"cell": {"a": 13.178, "c": 7.719}, "sites": [["Rb", "18e", 0.4388, 0, 0.25], ["B", "18e", 0.1097, 0, 0.25], ["O", "18e", 0.2096, 0, 0.25], ["O", "18e", 0.8952, 0, 0.25]], "relaxed_in": "r²SCAN", "starting_structure": "a measured one from the Crystallography Open Database"}, "values": {"static_permittivity": 5.71, "electronic_permittivity": 2.35, "ionic_permittivity": 3.36, "refractive_index": 1.53, "principal_refractive_indices": [1.468, 1.566, 1.566], "birefringence": 0.098, "reflectance_below_the_gap": 0.044, "electronic_polarisability_Å3_per_formula_unit": 4.79, "static_permittivity_tensor": [[5.65, 0, 0], [0, 5.65, 0], [0, 0, 5.82]], "electronic_permittivity_tensor": [[2.45, 0, 0], [0, 2.45, 0], [0, 0, 2.16]], "born_charges_e": [{"site": "Rb", "mean": 1.23, "tensor": [[1.2, 0, 0], [0, 1.28, -0.03], [0, -0.05, 1.2]]}, {"site": "B", "mean": 1.92, "tensor": [[2.95, 0, 0], [0, 2.25, 0.02], [0, 0.01, 0.55]]}, {"site": "O1", "mean": -1.62, "tensor": [[-2.34, 0, 0], [0, -1.34, -0.05], [0, -0.04, -1.17]]}, {"site": "O2", "mean": -1.53, "tensor": [[-1.4, 0, 0], [0, -2.6, -0.05], [0, -0.05, -0.58]]}], "infrared_active_frequencies_cm-1": [57, 70, 93, 112, 123, 142, 152, 178, 184, 375, 470, 604, 716, 727, 953, 1074, 1218, 1418], "permittivity_that_each_adds": [0.24, 0.03, 0.58, 0.66, 0.17, 0.0, 0.88, 0.11, 0.28, 0.04, 0.0, 0.0, 0.0, 0.04, 0.01, 0.0, 0.17, 0.14], "other_optical_frequencies_cm-1": [41, 62, 74, 76, 81, 102, 111, 120, 122, 147, 148, 175, 179, 382, 468, 604, 605, 605, 702, 755, 771, 771, 957, 1073, 1202, 1428, 1526, 1537], "highest_polar_longitudinal_frequency_cm-1": 1495}, "ground_state": {"method": "r²SCAN", "program": "dft", "energy_above_hull_meV_per_atom": 0, "magnetic_order": "none"}, "notes_on_the_results": {"notes": ["Of the 3.36 that the ions add to the mean permittivity, 0.88 comes from the vibration at 152 cm⁻¹ (kinetic energy 49% O, 39% Rb and 12% B), 0.66 from that at 112 cm⁻¹ (53% O, 31% Rb and 15% B) and 0.58 from that at 93 cm⁻¹ (86% Rb and 10% O). The lowest vibration that adds 0.1 or more is at 57 cm⁻¹ (76% Rb and 19% O), and adds 0.24. The polar vibrations' mean frequency, weighted by what each adds and taken over inverse squares, is 113 cm⁻¹.", "The lowest optical vibration's kinetic energy is 45% Rb, 40% O and 16% B, and the highest one's 74% B and 26% O.", "The structure's symmetry forbids piezoelectricity."]}, "run_times": {"this_property": ["r²SCAN DFPT Γ-point phonons, permittivity and Born charges with their ground state (24 atoms, 3×3×3 k-mesh, further k-points of its own for the field's response): 45 s on 16 vCPUs (Intel Xeon)."]}}